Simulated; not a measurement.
{"formula": "BaAg4Sn6", "space_group": "P-6m2", "property": "Mössbauer parameters", "of": {"nucleus": "119Sn"}, "method": {"name": "r²SCAN", "program": "dft", "known_error": "In our tests its isomer shifts missed 27 measured ones by 0.12 mm/s on average, and its splittings were typically a quarter off, and too large for tin(II)."}, "notes": ["The parameters are for atoms at rest. Velocities are for the γ ray of 23.87 keV. The splitting has the sign of eQVzz, for the excited level's tabulated quadrupole moment Q of −132 mb (Stone, IAEA, INDC(NDS)-0833, 2021). A site's number counts its element's sites in the structure's order.", "The isomer shift is against CaSnO₃ or SnO₂, from the density at the nucleus by a straight line that is fitted to the measured shifts of 27 sites. How well it ranks similar crystals hasn't been tested.", "Spin–orbit coupling is left out, which can move the gradients at and beside Sn. In our tests it moved some heavy elements' by next to nothing, and Bi's in Bi₂Se₃ by over half.", "The remaining notes are on the crystal's structure and ground state.", "r²SCAN puts grey tin, the reference for Sn, about 0.1 eV per atom too far below white tin, the metal (against the real difference in Mehl et al., arXiv:2010.07168). So a metal's formation energy can be about 0.1 eV too high for each Sn atom, as our fit to measured intermetallics also finds, with a wide scatter. That changes its energy above the hull only where elemental Sn is a competing phase."], "values": {"sites": {"Sn1": {"isomer_shift_mm_per_s": 2.61, "quadrupole_splitting_mm_per_s": -0.33, "Vzz_1e21_V_per_m2": 3.72, "asymmetry": 0.63, "Vzz_axis": "at right angles to c (towards a neighbouring Ag)"}, "Sn2": {"isomer_shift_mm_per_s": 2.6, "quadrupole_splitting_mm_per_s": -0.26, "Vzz_1e21_V_per_m2": 3.02, "asymmetry": 0.37, "Vzz_axis": "along c"}}, "mean_isomer_shift_mm_per_s": 2.6}, "structure": {"cell": {"a": 8.402, "c": 4.527}, "sites": [["Ba", "1a", 0, 0, 0], ["Ag", "1c", "1/3", "2/3", 0], ["Ag", "3k", 0.7894, 0.2106, 0.5], ["Sn", "3j", 0.5311, 0.4689, 0], ["Sn", "3k", 0.1983, 0.8017, 0.5]], "relaxed_in": "r²SCAN", "starting_structure": "a calculated one from the Alexandria database"}, "ground_state": {"method": "r²SCAN", "program": "dft", "energy_above_hull_meV_per_atom": 131, "magnetic_order": "none"}, "notes_on_the_results": {"notes": ["At Sn1, a coarser mesh of k-points changes the quadrupole splitting by 0.03 mm/s.", "At Sn2, a coarser mesh of k-points changes the quadrupole splitting by 0.03 mm/s.", "By Löwdin's projections, Sn1's valence shell holds 1.68 s and 2.70 p electrons, of which the p orbital along the axis of Vzz holds 0.85 electrons, and the two across it 0.92 each on average; Sn2's valence shell holds 1.64 s and 2.63 p electrons, of which the p orbital along the axis of Vzz holds 0.84 electrons, and the two across it 0.89 each on average. These counts move charge from anions to cations, so they compare only between sites with like neighbours, and to about 0.03 electron. In our tests an imbalance of under 0.2 electron followed the gradient poorly. In a few test crystals an s electron was worth about +3.6 mm/s of shift, and a p electron −0.4."]}, "run_times": {"this_property": ["r²SCAN single point with electric field gradients (11 atoms, 896 k-points): 16 s on 16 vCPUs (AMD EPYC).", "r²SCAN single point with electric field gradients (11 atoms, 396 k-points): 68 s on 4 vCPUs (Intel Xeon).", "r²SCAN single point (11 atoms, 396 k-points): 76 s on 4 vCPUs (Intel Xeon).", "Together these used 14 vCPU-minutes."]}}